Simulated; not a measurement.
{"formula": "Ba2CaPt7B2", "space_group": "R-3m", "property": "surface energy and work function", "of": {"face": "(1 0 -1 1)", "termination": "half a plane of Ca, with Pt at 0.31 Å beneath it as cut"}, "method": {"name": "r²SCAN on a slab", "program": "dft", "known_error": "In our r²SCAN tests, work functions were 0.2 eV too low on average and up to 0.7 (37 faces of 16 crystals), and five elements' mean surface energies within 21% of measurement; compounds' are untested."}, "notes": ["The surface stress is rough: in our test on one face of a metal, it went from 0.8 to 1.9 N/m with the mesh and the thickness.", "The cut leaves half of one plane on each side, and a face that ends in a whole plane can have very different values.", "The slab is bare and stoichiometric. A learned potential (PET-OMat) chose its cut and starting positions, from which r²SCAN relaxed it. A reconstruction may have been missed, and no other thickness was tried.", "The values leave out spin–orbit coupling."], "values": {"surface_energy_J_per_m2": 1.28, "work_function_eV": 2.83, "tensile_surface_stress_averaged_over_directions_N_per_m": 2.4, "outer_atoms_move_out_from_slab_middle_A": {"Ca": -0.27}}, "structure": {"cell": {"a": 5.596, "c": 23.697}, "sites": [["Ba", "6c", 0, 0, 0.1424], ["Ca", "3a", 0, 0, 0], ["Pt", "3b", 0, 0, 0.5], ["Pt", "18h", 0.1647, 0.8353, 0.3953], ["B", "6c", 0, 0, 0.3306]], "relaxed_in": "r²SCAN", "starting_structure": "a calculated one from the Open Quantum Materials Database", "slab": {"atoms": 72, "thickness_A": 14.2, "surface_cell": {"a": 8.53, "b": 11.19, "gamma": 70.9}}}, "ground_state": {"method": "r²SCAN", "program": "dft", "energy_above_hull_meV_per_atom": 0, "magnetic_order": "none"}, "notes_on_the_results": {"notes": ["The cut breaks 17.7 Ba–Pt (3.28 to 3.46 Å), 13.3 Ca–Pt (3.16 Å), 11.1 Pt–Pt (2.83 to 2.94 Å), 6.6 Ca–B (3.23 Å), 4.4 Ba–Ba (3.43 Å), 4.4 Pt–B (2.16 Å) and 2.2 Ba–Ca (3.38 Å) bonds per nm², for the two new faces together.", "Another cut of this face gives 1.31 J/m², as the mean of its two sides.", "Another cut of this face gives 1.27 J/m², as the mean of its two sides."]}, "run_times": {"this_property": ["The learned potential PET-OMat, first guess at the structure, which DFT may not use (12 atoms): 11 s on 4 vCPUs (AMD EPYC).", "The learned potential PET-OMat, screening and relaxations of candidate slabs, 3 runs (at most 112 atoms): from 64 s (1 face) to 6.0 min (13 faces) on 16 vCPUs (AMD EPYC), summing to 8.3 min.", "r²SCAN relaxation in a fixed cell, 6 runs (cell with vacuum): from 34 s (24 atoms, 49 k-points, 6 steps) to 4.8 min (72 atoms, 20 k-points, 5 steps) on 16 vCPUs, summing to 13 min.", "r²SCAN single point, 11 runs: from 19 s (24 atoms, 100 k-points, cell with vacuum) to 6.3 min (72 atoms, 35 k-points, cell with vacuum) on 16 vCPUs, summing to 25 min.", "Together these used 12 vCPU-hours.", "These runs were for 6 cuts of its faces together."]}}